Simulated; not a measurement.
{"step": "Si(CH3)(OCH(CH2N(CH3)2)(CH3))* → dmap* + SiCH3*", "abbreviations": {"dmap": "1-dimethylamino-2-propoxide, C5H12NO"}, "face": "Cu(111)", "about": "Part of a network of reactions for the thermal atomic layer deposition of Cu on itself. The slab was cut from the crystal at rev-vdW-DF2's lattice (a = 3.608 Å), and is 6.2 Å thick, with its lowest 50% of atoms held. In rev-vdW-DF2's tests of this slab with Cl, CO and an adatom, a finer k-mesh than the energies' moved an energy of adsorption by up to 0.02 eV (1.4%), a wider cell (where the site was the same) by 0.03 eV (2.2%), and more held layers by 0.04 eV (3.0%), where the percentages are of those energies' mean size.", "method": "Plane-wave PAW DFT in our DFT code. rev-vdW-DF2 made the structures and vibrations, from starts that learned potentials proposed, and r²SCAN+rVV10, optB88-vdW and RPBE are single points on those structures. optB88-vdW is close kin to rev-vdW-DF2, so their agreement shows little, and RPBE has no dispersion, so it binds large fragments too weakly. A star marks what is adsorbed. Each fragment is alone in its cell on a clean face, where a film that grows is crowded and rough. Energies are electronic, with no zero-point energy unless they say so. The slab is Cu64, with its lowest 32 atoms held, in a cell of 0.90 nm² by 25 Å, with a dipole correction. Its k-mesh is 2×2 shifted for structures and 4×4 shifted for energies, which are extrapolated from a Gaussian smearing of 0.2 eV. Each energy had a search for lower electronic states. rev-vdW-DF2's also tested for a magnet, and the other methods have spin only where it found one. Wavenumbers are with the slab held still, so by the reduced mass the stretch of a bond to one of its atoms is too low, by up to about half where that atom is much the lighter. Reactants and products are each at their lowest found, and apart, from runs that aren't among those timed here. Atoms count as bonded within 1.22 times the sum of their covalent radii plus 0.1 Å, and hollows of different stacking aren't told apart.", "search": "The learned potential PET-MAD began 18 scans and 40 guesses with the bonds half made, and refined the lowest, which it also tried at 24 other places. Another learned potential climbed from 32 copies of the lowest tops. DFT tried 3 of the lowest paths, and a lower one may exist. Moves between sites and conformers are taken to be faster than the step. One calculator jumped between all these structures, which is the likely cause of any warning on its trajectory's energy.", "known_errors": ["Against 15 barriers of small molecules on Ru, Rh, Ir and NiAl, derived from measurements (three are those of functionals that match molecular beams, one of them RPBE), the mean absolute error was 0.41 eV (46% of the mean size) in rev-vdW-DF2, 0.50 (55%) in r²SCAN+rVV10, 0.35 (39%) in optB88-vdW and 0.16 (18%) in RPBE. On average rev-vdW-DF2 put the 7 from the gas 0.56 eV (77%) too low, the 5 splittings on the surface 0.29 eV (31%) too low and the 3 recombinations 0.28 eV (22%) too high. In rev-vdW-DF2, 29 differences between them of over 0.2 eV (0.87 on average) were 58% off, and 86% had the right sign. So rev-vdW-DF2 missed our pass mark (0.2 eV and 25%, with differences under 50% off and 85% right in sign). RPBE met it. Trends between faces are barely tested. No measured case had a halogen, a precursor or a large ligand, or was on Mo or a silicide.", "A random 162 steps were searched again on PET-MAD alone, about three times as hard and from another seed. In rev-vdW-DF2 its top was over 0.1 eV lower (about 14% of a typical barrier) in 24, and that much higher in 11. Only 10 of the lower ones were converged saddles that lead to the products, and those were at most 0.5 eV lower.", "As a test of the program alone, VASP made r²SCAN+rVV10 single points on the same structures for 1099 steps of smaller fragments without spin. Its barriers differed from our DFT code's by a mean 0.004 eV (0.6% of their mean size), and by at most 0.03."], "outcome": "The top is a saddle that was converged on DFT's forces, with a negative curvature along its mode. DFT relaxations from its two sides gave the structures before and after it. Those could stop at 0.05 eV/Å, so either may be a shelf and no true minimum.", "top_above_the_reactants_eV": {"rev-vdW-DF2": 1.28, "r²SCAN+rVV10": 1.21, "optB88-vdW": 1.31, "RPBE": 1.4, "range": "0.19 eV, 15% of their mean size (0.10 eV without RPBE)"}, "reaction_energy_eV": {"rev-vdW-DF2": 0.7, "r²SCAN+rVV10": 0.47, "optB88-vdW": 0.76, "RPBE": 0.78, "range": "0.31 eV, 46% of their mean size (0.29 eV without RPBE)", "signs": "agree"}, "rates": {"about": "By transition-state theory, at kT/h over the highest in free energy of the top and the two sides, with no tunnelling, diffusion or count of equivalent paths. Where two fragments meet, a constant is per site, and is to be multiplied by both coverages. The adsorbate's atoms vibrate harmonically on a rigid slab, with imaginary modes and those under 50 cm⁻¹ raised to that, which understates the entropy of what is loosely bound.", "°C": [200, 300, 400], "forward": {"rev-vdW-DF2_zero_point_change_to_the_top_eV": -0.04, "rev-vdW-DF2_prefactor_over_the_top_at_300_°C_per_s": "4.2e+12", "log10_rate_constant_per_s": {"rev-vdW-DF2": [-0.6, 1.7, 3.4], "r²SCAN+rVV10": [0.1, 2.3, 3.9], "optB88-vdW": [-0.9, 1.5, 3.2], "RPBE": [-1.9, 0.7, 2.5], "range": [2.0, 1.6, 1.4], "range_without_RPBE": [1.0, 0.8, 0.7]}}, "backward": {"rev-vdW-DF2_zero_point_change_to_the_top_eV": -0.03, "rev-vdW-DF2_prefactor_over_the_top_at_300_°C_per_s": "2.2e+12", "log10_rate_constant_per_s": {"rev-vdW-DF2": [6.4, 7.5, 8.2], "r²SCAN+rVV10": [4.7, 6.0, 7.0], "optB88-vdW": [6.8, 7.8, 8.5], "RPBE": [6.0, 7.1, 7.9], "range": [2.1, 1.8, 1.5], "range_without_RPBE": [2.1, 1.8, 1.5]}}}, "in_rev-vdW-DF2": {"apart": {"Si(CH3)(OCH(CH2N(CH3)2)(CH3))*": "Si to 3 Cu", "dmap*": "O to 3 Cu; N to 1 Cu", "SiCH3*": "Si to 3 Cu"}, "along_the_path": {"before": {"eV_against_the_top_on_the_structures_mesh": -0.92, "parting_Si5–O6_Å": 1.68, "bonded": "Si to 3 Cu"}, "top": {"eV_against_the_top_on_the_structures_mesh": 0.0, "parting_Si5–O6_Å": 2.68, "bonded": "Si to 4 Cu; O to 2 Cu; N to 1 Cu"}, "after": {"eV_against_the_top_on_the_structures_mesh": -0.49, "parting_Si5–O6_Å": 5.06, "bonded": "Si to 3 Cu; O to 3 Cu"}}, "at_the_top": {"bonds_to_the_slab_Å": {"Si5–Cu(s)": [2.22, 2.22, 2.45, 2.82], "O6–Cu(s)": [2.04, 2.1], "N16–Cu(s)": [2.31]}, "own_bonds_Å": {"C1–Si5": 1.89, "O6–C7": 1.43, "C7–C9": 1.52, "C7–C13": 1.54, "C13–N16": 1.48, "N16–C17": 1.48, "N16–C21": 1.48}, "bader_charge_e": -0.15, "bader_charges_e": {"C1": -0.71, "Si5": 1.05, "O6": -1.06, "C7": 0.51, "C9": 0.02, "C13": 0.29, "N16": -0.92, "C17": 0.29, "C21": 0.29}, "work_function_eV": {"clean": 5.02, "with_it": 3.59}, "d_band_centre_of_the_bonded_atoms_when_clean_eV": -2.44, "largest_move_of_a_slab_atom_Å": 0.23, "wavenumbers_cm-1": "97i 61 64 71 76 102 113 131 132 161 189 199 225 229 257 269 287 314 342 414 428 452 520 536 682 709 716 823 844 900 908 987 1004 1033 1074 1079 1102 1140 1157 1201 1217 1258 1273 1303 1340 1351 1382 1387 1390 1402 1418 1420 1428 1430 1439 1440 1443 2684 2848 2860 2867 2932 2936 2966 2976 2979 2998 3007 3012 3016 3016 3028", "structure_Å": "C1 0.00 0.00 3.49; H2 1.03 -0.28 3.77; H3 -0.26 0.94 4.01; H4 -0.69 -0.79 3.82; Si5 -0.06 0.17 1.62; O6 -2.73 0.44 1.72; C7 -3.59 1.08 2.65; H8 -4.55 1.34 2.13; C9 -3.93 0.11 3.78; H10 -3.03 -0.15 4.36; H11 -4.35 -0.82 3.35; H12 -4.68 0.54 4.46; C13 -2.95 2.38 3.17; H14 -1.87 2.32 2.98; H15 -3.10 2.47 4.27; N16 -3.45 3.63 2.54; C17 -4.82 3.91 3.02; H18 -5.51 3.12 2.70; H19 -4.84 3.99 4.12; H20 -5.16 4.86 2.58; C21 -2.57 4.73 3.00; H22 -2.59 4.81 4.11; H23 -1.54 4.55 2.66; H24 -2.92 5.68 2.57; Cu(s) -0.88 -0.92 -0.14; Cu(s) -2.05 1.48 0.10; Cu(s) 1.65 -0.72 0.10; Cu(s) 0.48 1.61 0.01; Cu(s) -3.44 -0.74 0.13; Cu(s) -3.41 3.66 0.23"}}, "run_times": ["a search for a fragment's poses with the learned potential PET-MAD (88 atoms): 739 s on 16 vCPUs (Intel Xeon).", "a search for a step's saddles with the learned potential PET-MAD (88 atoms): 1,541 s on 16 vCPUs (AMD EPYC).", "rev-vdW-DF2 search for a saddle and its ends in our DFT code, with the learned potential PET-MAD choosing the steps (88 atoms): 763 s on 16 vCPUs (AMD EPYC).", "rev-vdW-DF2 relaxation of a slab in our DFT code (64 atoms): 33 s on 16 vCPUs (AMD EPYC).", "rev-vdW-DF2 single point on a slab in our DFT code, with a search for lower electronic states, 3 runs (64 to 88 atoms): 22 to 678 s each on 16 vCPUs (AMD EPYC, Intel Xeon).", "r²SCAN+rVV10 single point on a slab in our DFT code, with a search for lower electronic states, 2 runs (64 to 88 atoms): 210 to 739 s each on 16 vCPUs (AMD EPYC, Intel Xeon).", "optB88-vdW single point on a slab in our DFT code, with a search for lower electronic states, 2 runs (64 to 88 atoms): 73 to 102 s each on 16 vCPUs (AMD EPYC, Intel Xeon).", "RPBE single point on a slab in our DFT code, with a search for lower electronic states, 2 runs (64 to 88 atoms): 50 to 169 s each on 16 vCPUs (AMD EPYC, Intel Xeon).", "searches for saddles and their ends with a learned potential, and not DFT (88 atoms): 27 s on one shared H100.", "rev-vdW-DF2 force constants of an adsorbate by finite differences in our DFT code, 4 runs (88 atoms): 514 to 1,166 s each on 16 vCPUs (AMD EPYC, Intel Xeon)."]}